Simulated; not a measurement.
{"fragment": "COOH", "formula": "CHO2", "covered_by": "CO*, 10 in the cell, or 9.1 a nm²", "face": "Ir(211)", "about": "Part of a network of reactions for the thermal atomic layer deposition of Ir on itself. The slab was cut from the crystal at rev-vdW-DF2's lattice (a = 3.859 Å), and is 8.5 Å thick, with its lowest 50% of atoms held. It has (111) terraces three atoms wide, between (100) steps. In rev-vdW-DF2's tests of this slab with Cl, CO and an adatom, a finer k-mesh than the energies' moved an energy of adsorption by up to 0.008 eV (0.4%), a wider cell (where the site was the same) by 0.009 eV (0.5%), and more held layers by 0.02 eV (1.2%), where the percentages are of those energies' mean size.", "method": "Plane-wave PAW DFT in our DFT code. rev-vdW-DF2 made the structures and vibrations, from starts that learned potentials proposed, and r²SCAN+rVV10, optB88-vdW and RPBE are single points on those structures. optB88-vdW is close kin to rev-vdW-DF2, so their agreement shows little. RPBE has no dispersion, so it binds large fragments too weakly, to the slab and to each other. A star marks what is adsorbed. Energies are electronic, with no zero-point energy unless they say so. PET-MAD ran with D3 dispersion. The slab is Ir72, with its lowest 36 atoms held, in a cell of 1.09 nm² by 25 Å, with a dipole correction. Its k-mesh is 2×2 shifted for structures and 3×3 shifted for energies, which are extrapolated from a Gaussian smearing of 0.2 eV. Each energy had a search for lower electronic states. rev-vdW-DF2's also tested for a magnet, and the other methods have spin only where it found one. In a bond or a structure the slab's atoms are marked (s) and the layer's (l), and z is from the slab's highest atom under the layer alone. Atoms count as bonded within 1.22 times the sum of their covalent radii plus 0.1 Å, and hollows of different stacking aren't told apart. Wavenumbers are with the slab held still, so by the reduced mass the stretch of a bond to one of its atoms is too low, by up to about half where that atom is much the lighter. The layer is held still too, so the stretch of a heavy atom's bond to one of its light atoms can be several times too low. The layer's copies are spectators, and whatever the equation names is added to them. Every structure has that same count, which stay whole on the slab but are arranged anew, and its energy is taken against the layer alone, as its own search arranged it, which needn't be the lowest way. What is added can squeeze the spectators into the rest of a small cell, which can cost more than on a wide face at this coverage. Only a metal atom that is added, bare or in a complex, may bond to spectators, and not if one of its ligands is their like. Any other bond to one counts as another species, and so as another step. Whether such a layer would form, or last at a process's temperature, isn't tested here.", "the_layer_alone_in_rev-vdW-DF2": {"copies_by_their_bonds": {"C to 1 Ir": 10}}, "known_errors": ["Against 9 binding energies of H, O and small molecules on Ru, Rh and Ir, derived from measurements, the mean absolute error was 0.33 eV (29% of the mean size) in rev-vdW-DF2, 0.49 (43%) in r²SCAN+rVV10, 0.33 (29%) in optB88-vdW and 0.29 (25%) in RPBE. In rev-vdW-DF2, all of them were too strong. RPBE's error is mostly that of NH₃ and two alkanes, which it binds too weakly or not at all. In rev-vdW-DF2, 7 differences between them of over 0.2 eV (0.61 on average) were 25% off, and 100% had the right sign. So rev-vdW-DF2 missed our pass mark (0.2 eV and 25%, with differences under 50% off and 85% right in sign). Trends between faces are barely tested. No measured case had a halogen, a precursor or a large ligand, or was on Mo or a compound.", "That check is of clean faces. Among spectators only two values were checked, water's binding among O on Ru and CO's barrier to burning among O on Rh (with 0.44 of a layer, against the measured 0.5), and the mean absolute error was 0.18 eV (20% of the mean size) in rev-vdW-DF2, 0.33 (37%) in r²SCAN+rVV10, 0.18 (21%) in optB88-vdW and 0.27 (30%) in RPBE. These are too few for a pass.", "A lower arrangement may exist. A fragment that is no step's reactant has seldom had such a start.", "Of 161 random states and tops on covered faces, a search twice as long from another seed found one lower by over 0.1 eV for 29 (18%), by 1.12 eV at most, and only a higher one for 25. It found one for 1 of the 2 that had none.", "In 14 random cases with no spin in the narrower cells, VASP's r²SCAN+rVV10 gave the saddles' heights over their two ends within 0.008 eV of this program's on average (1.0% of their mean size), and 0.04 eV at worst."], "search": "The learned potential PET-MAD relaxed 68 starts, and then 32 changes to the lowest. Some were set aside, as it bonded to a spectator (10 starts); it broke up (2 starts). Another learned potential relaxed the lowest again. DFT relaxed 3 of the proposed structures.", "reaction": "2 H2O(g) + CH4(g) → COOH* + 3.5 H2(g)", "its_energy_eV": {"covered": {"rev-vdW-DF2": 1.41, "r²SCAN+rVV10": 1.42, "optB88-vdW": 1.32, "RPBE": 2.76, "range": "1.44 eV, 83% of their mean size (0.10 eV without RPBE)", "signs": "agree"}, "clean": {"rev-vdW-DF2": 0.61, "r²SCAN+rVV10": 0.66, "optB88-vdW": 0.56, "RPBE": 1.33}}, "rise_from_the_clean_face_eV": {"rev-vdW-DF2": 0.8, "r²SCAN+rVV10": 0.76, "optB88-vdW": 0.77, "RPBE": 1.44, "range": "0.68 eV, 72% of their mean size (0.04 eV without RPBE)", "signs": "agree"}, "in_rev-vdW-DF2": {"bonded": "O to 1 Ir; C to 1 Ir", "bonded_on_the_clean_face": "O to 1 Ir; C to 1 Ir", "bonds_to_the_slab_Å": {"O1–Ir(s)": [2.15], "C2–Ir(s)": [2.01]}, "own_bonds_Å": {"O1–C2": 1.27, "C2–O3": 1.32, "O3–H4": 0.99}, "bader_charge_e": -0.25, "bader_charges_e": {"O1": -1.06, "C2": 1.3, "O3": -1.08, "H4": 0.59}, "work_function_eV": {"the_layer_alone": 6.43, "with_it": 6.15}, "wavenumbers_cm-1": "98 180 198 297 381 476 634 691 1122 1314 1392 3480", "to_the_nearest_spectators_Å": ["H4–O(l) 2.40", "O3–O(l) 2.80", "O1–C(l) 3.05"], "structure_Å": "O1 0.00 0.00 1.17; C2 1.05 -0.72 1.08; O3 1.46 -1.35 2.17; H4 0.81 -1.19 2.90; Ir(s) -0.06 0.86 -0.81; Ir(s) 1.97 -0.83 -0.70; O(l) -1.15 -2.58 2.83; O(l) 3.32 -3.43 2.16; C(l) -2.44 1.84 1.08"}, "run_times": ["a search for a fragment's layers with the learned potential PET-MAD (116 atoms): 2,679 s on 16 vCPUs (AMD EPYC).", "anneals by molecular dynamics, and relaxations with a learned potential, and not DFT (92 atoms): 145 s on one shared H100.", "relaxations with a learned potential, and not DFT, 2 runs (92 to 96 atoms): 1 to 2 s each on one shared H100.", "rev-vdW-DF2 relaxation of a slab in our DFT code, 8 runs (92 to 96 atoms): 121 to 552 s each on 16 vCPUs (AMD EPYC, Intel Xeon).", "rev-vdW-DF2 single point on a slab in our DFT code, with a search for lower electronic states, 3 runs (92 to 96 atoms): 45 to 789 s each on 16 vCPUs (AMD EPYC, Intel Xeon).", "a search for a fragment's poses with the learned potential PET-MAD (76 atoms): 572 s on 16 vCPUs (AMD EPYC).", "a search for a fragment's poses among spectators with the learned potential PET-MAD (96 atoms): 882 s on 16 vCPUs (Intel Xeon).", "r²SCAN+rVV10 single point on a slab in our DFT code, with a search for lower electronic states, 2 runs (92 to 96 atoms): 243 to 524 s each on 16 vCPUs (AMD EPYC, Intel Xeon).", "optB88-vdW single point on a slab in our DFT code, with a search for lower electronic states, 2 runs (92 to 96 atoms): 72 to 173 s each on 16 vCPUs (AMD EPYC, Intel Xeon).", "RPBE single point on a slab in our DFT code, with a search for lower electronic states, 2 runs (92 to 96 atoms): 48 to 74 s each on 16 vCPUs (AMD EPYC).", "rev-vdW-DF2 force constants of an adsorbate by finite differences in our DFT code (96 atoms): 635 s on 16 vCPUs (Intel Xeon)."]}